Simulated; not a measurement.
{"formula": "Na2Au2Si", "space_group": "C2/c", "property": "relaxed structure and formation energy", "method": {"name": "r²SCAN", "program": "our DFT code", "known_error": "On alloys and other crystals with few anions or none in our tests, it missed measured formation enthalpies by 0.05 eV per atom and volumes by 1.5% on average. Its competing phases and elements may have used any of our builds. Put on one zero, their energies agreed within 0.13 meV per atom in nine of ten, but about one magnetic run in fifty ended in another state."}, "notes": ["A learned potential took the relaxation's first steps, and DFT finished it. No distortion of lower symmetry was looked for, except any that an order of spins or orbitals brings, so the crystal may be unstable against one.", "The values with spin–orbit coupling rest on a further run, with no atom moved. All the others leave it out. In our tests on six compounds, our DFT code and VASP differed by 0.01 eV per atom on average in the coupling's effect on the formation energy.", "The hull is built from a list of measured and predicted phases of these elements, in the same method. Most of those were relaxed by a learned potential and then loosely by DFT, which in a few left the potential's cell as it was.", "In our tests the cohesive energies of 22 transition metals missed by 0.4 eV per atom on average, and a compound carries its elements' errors in proportion.", "The states at the Fermi level are averaged over about 0.1 eV.", "The formation energy is relative to bcc Na, fcc Au and diamond Si."], "structure": {"cell": {"a": 9.591, "b": 5.778, "c": 7.821, "beta": 99.59}, "sites": [["Na", "8f", 0.1534, 0.116, 0.1603], ["Au", "8f", 0.1243, 0.3622, 0.4992], ["Si", "4e", 0, 0.5914, 0.25]], "relaxed_in": "r²SCAN", "before_relaxation": {"source": "a calculated one from the Alexandria database", "space_group": "C2/c", "cell": {"a": 9.9, "b": 5.872, "c": 7.722, "beta": 100.24}, "sites": [["Na", "8f", 0.152, 0.1174, 0.1552], ["Au", "8f", 0.1256, 0.3627, 0.4964], ["Si", "4e", 0, 0.5992, 0.25]]}}, "values": {"formation_energy_eV_per_atom": -0.306, "energy_above_hull_meV_per_atom": 49, "cohesive_energy_eV_per_atom": 3.04, "band_gap_eV": 0.0, "states_at_fermi_level_per_eV_per_atom": 0.25, "unenhanced_sommerfeld_coefficient_mJ_per_K2_per_mol_of_atoms": 0.6, "density_g_per_cm3": 7.27, "volume_Å3_per_atom": 21.37, "magnetic_order": "none", "formation_energy_with_spin_orbit_eV_per_atom": -0.318, "band_gap_with_spin_orbit_eV": 0.0, "states_at_fermi_level_with_spin_orbit_per_eV_per_atom": 0.26, "dimensions_of_bonding": 3, "is_polar": false, "nearest_neighbours_Å": {"Au–Si": 2.47, "Na–Au": 3.02}, "neighbours": {"Na": "6 Au at 3.02 to 3.26 Å, 4 Si at 3.25 to 3.71 Å and 5 Na at 3.46 to 3.78 Å", "Au": "2 Si at 2.47 and 2.49 Å, 2 Au at 2.74 and 2.87 Å and 6 Na at 3.02 to 3.26 Å", "Si": "4 Au (2 at 2.47 and 2 at 2.49 Å) and 6 Na (2 at 3.25, 2 at 3.28 and 2 at 3.49 Å) [2 more Na at 3.71 Å]"}, "lowest_mixture_of_other_formulas": [{"formula": "NaAuSi", "space_group": "Imm2", "share_of_atoms": 0.6, "formation_energy_eV_per_atom": -0.301, "structure_is_by_analogy": true}, {"formula": "NaAu", "space_group": "P6_3/mmc", "share_of_atoms": 0.4, "formation_energy_eV_per_atom": -0.351, "structure_is_from": "Alexandria"}], "energy_above_that_mixture_meV_per_atom": 15}, "notes_on_the_results": {"notes": ["The crystal lies 49 meV per atom above another structure of this formula, one from our own calculations in space group Fdd2. That structure has a formation energy of −0.355 eV per atom and 22.5 Å³ per atom, and is listed with 10 atoms in its primitive cell. On its own mesh of k-points, that structure's gap is zero in r²SCAN.", "No lower state came from starting with parallel or opposed spins.", "Its electrons could fill whole bands, but these overlap the next by at least 1.10 eV."]}, "run_times": {"relaxation_and_ground_state": ["The learned potential PET-MAD, first guess at the structure, which DFT may not use (10 atoms): 12 s on 4 vCPUs (AMD EPYC).", "Our DFT code, r²SCAN single point, 3 runs (10 atoms): from 8 s (216 k-points, light settings) to 9 s (180 k-points, light settings) on 4 vCPUs (AMD EPYC), summing to 26 s.", "Our DFT code, r²SCAN single point, 9 runs: from 6 s (10 atoms, 180 k-points, spin-polarised, light settings) to 15 s (20 atoms, 108 k-points, spin-polarised, light settings) on 16 vCPUs (AMD EPYC), summing to 81 s.", "Our DFT code, r²SCAN relaxation (10 atoms, 192 k-points, 8 steps): 8 s on 16 vCPUs (AMD EPYC).", "Our DFT code, r²SCAN single point with band energies (10 atoms, 196 k-points, bands at 297 k-points): 7 s on 16 vCPUs (AMD EPYC).", "Our DFT code, r²SCAN single point with density of states (10 atoms, 90 k-points, 720-point k-mesh for the density of states): 6 s on 16 vCPUs (AMD EPYC).", "Our DFT code, r²SCAN+SOC single point with density of states (10 atoms, 90 k-points, 720-point k-mesh for the density of states): 20 s on 16 vCPUs (AMD EPYC).", "Together these used 35 vCPU-minutes."]}}